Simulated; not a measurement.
{"formula": "Sc6CoP2", "space_group": "P-62m", "property": "optical response and colour of a metal", "method": {"name": "r²SCAN", "program": "dft", "known_error": "In our tests on 21 metals, its reflectance near 633 nm missed the measured one by 4 percentage points in the median, but by 19 to 28 in copper, TiN and AuAl₂, and in an earlier test by 38 in VN."}, "notes": ["The spectrum is that of independent particles, without local fields or spin–orbit coupling. The free electrons' damping isn't calculated, but taken as 0.1 eV. The transitions between bands are smeared by 0.1 eV, and their lifetimes, which would smooth peaks and dips, are left out.", "A reflectance is a flat surface's at normal incidence, and the colour is that of its mirror reflection in daylight. They and ε are means over polarisations. The film is free-standing and has that mean ε, and the sunlight is AM1.5G. The sphere is far smaller than the wavelength, and a value for a range is a mean over photon energy. The dip is the lowest clear local minimum from 390 to 750 nm, and its place is only rough.", "These are the figures of the magnetic order that is given, and can change much with that order. The plasma energy and colour can be far off if the moments are false.", "The lowest plasmon is taken as the first energy at which ε₁ rises through zero with an ε₂ under 2, or under 5 if that zero is sharp. The strongest peak of energy loss can lie far higher. Over 8 eV ε₁ often grazes zero, so the plasmon can be many eV wide, and another zero could have counted. Its energy hasn't been tested against measurement.", "The remaining notes are on the crystal's structure and ground state.", "r²SCAN puts the magnetic metals Cr, Fe and Co too low in energy beside many of their compounds, so one that has been made can seem unstable, most of all where that element is among its competing phases.", "r²SCAN can give a metal moments that are too large, or that the real one lacks, and can choose the wrong order."], "structure": {"cell": {"a": 7.21, "c": 3.758}, "sites": [["Sc", "3f", 0.4089, 0, 0], ["Sc", "3g", 0.7511, 0, 0.5], ["Co", "1a", 0, 0, 0], ["P", "2d", "1/3", "2/3", 0.5]], "relaxed_in": "r²SCAN", "starting_structure": "a calculated one from the Open Quantum Materials Database"}, "values": {"unscreened_plasma_energy_of_free_electrons_eV": 2.05, "least_unscreened_plasma_energy_over_polarisations_eV": 1.36, "polarisation_of_plasmon_and_onset": "along c", "lowest_plasmon_eV": 15.98, "interband_onset_eV": null, "reflectance_percent": {"450 nm": 39, "550 nm": 46, "633 nm": 48, "650 nm": 48}, "permittivity_at_633_nm": {"ε1": 2.1, "ε2": 16}, "dip_in_reflectance": {"wavelength_nm": 430, "reflectance_percent": 35}, "interband_ε2": {"0.5 eV": 42, "0.75 eV": 33, "1 eV": 23, "1.25 eV": 23, "1.5 eV": 21, "2 eV": 16, "3 eV": 9.5, "5 eV": 8.5}, "colour_CIELAB": {"L*": 73, "a*": -1, "b*": 7, "C*": 7}, "sunlight_absorbed_by_an_opaque_piece_percent": 51, "daylight_through_a_10_nm_film_percent": 31, "width_of_hyperbolic_range_eV": 0.0, "absorption_of_a_small_sphere_in_water_um2_per_um3": {"400 to 700 nm": 18, "700 to 1350 nm": 5.7}, "mean_interband_ε2_from_800_to_2500_nm": 28}, "ground_state": {"method": "r²SCAN", "program": "dft", "energy_above_hull_meV_per_atom": 37, "magnetic_order": "ferromagnetic"}, "notes_on_the_results": {"notes": ["The free electrons' plasma energy is 2.05 eV (1.4 across c and 3.0 along c). The plasmon is given for light polarised along c, where the crystal conducts best. That polarisation's ε₁ first rises through zero at 0.48 eV, but with an ε₂ of 43 that is too damped to count as a plasmon. The lowest zero that is sharp, or has little loss, is the plasmon at 15.98 eV.", "Up to 8 eV, the mean ε₂ of the transitions between bands has local peaks of 44 at 0.6 eV and 12 at 3.6 eV. For light polarised along c, the ε₂ of the transitions between bands is already over 1 at 0.3 eV, the lowest energy that is looked at, so no onset is given. A clear window, in which it stays under 1 just above the plasmon, is looked for only where the plasmon lies under 5 eV.", "At 633 nm, depending on the polarisation, it reflects 50% across c and 45% along c, a contrast of 4 points by the unrounded values.", "The absorption of a small sphere of it in water has no strong, clear peak between 0.5 and 5 eV, but rises to 61 μm² per μm³ by 5 eV. The sphere's plasmon needs ε₁ near −3.5 and a small ε₂.", "From 4.44 eV to 4.76 eV, ε₁ is negative for one polarisation and positive for another, and that is the widest of several such stretches. But to count as hyperbolic it has to be larger in size than ε₂ in both, and no such range is 0.05 eV wide. Within that stretch it comes nearest at 4.54 eV, where ε is 1.3 + 10i across c and −1.4 + 12i along c."]}, "run_times": {"this_property": ["r²SCAN single point with independent-particle optics (9 atoms, 637 k-points, 135 bands, k·p interpolation between the k-points, spin-polarised): 3.5 min on 4 vCPUs (AMD EPYC)."]}}